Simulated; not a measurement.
{"formula": "Sc5Mg4Rh", "space_group": "P4/mmm", "property": "orbital make-up of the electronic states", "method": {"name": "r²SCAN, with Löwdin's projections of the states", "program": "our DFT code", "known_error": "In our tests on 61 crystals, our DFT code and VASP agreed within 0.05 eV on a centre and 1 point on a share nine times in ten, but another choice of orbitals often changes a share by 10 to 60% of itself, and typically moves a centre by 0.1 eV, or by 0.3 for an early metal's d and 0.7 for a metal's p."}, "notes": ["Our DFT code projects the states on free atoms' orbitals, made orthogonal by Löwdin's method, and our own script averages over energy, so counts and shares are approximate.", "A shell's centre is the mean energy of the middle 80% of its filled states, over all its element's atoms, and its marks are the means around their 10% and 90% points. Its count includes its share of the bonds, so a formally empty shell has one too.", "Energies are from the Fermi level, and states are counted down to −12 eV, or −17 for Sc 3d. A shell may have gaps between its marks, so its centre is a mean and needn't be a level. Weight in a distant band can pull a mark far out, and the centre too.", "Densities of states are of both spins, and are converged to about 5%, except beside narrow peaks and in dips. Those at the Fermi level are averaged over about 0.1 eV, so beside a steep edge they take in its tail.", "The rest of the states lies in shells that aren't named, such as most elements' outer s, or in no orbital, as between the atoms. Most metals' empty p shells aren't projected on, so their neighbours' counts and shares take in part of that weight.", "The d shell of Sc is wide enough to take in part of the neighbours' states, so its weight in the filled states and at the Fermi level can be too high."], "caution": "The crystal's structure or ground state is in some doubt; see the notes after the results.", "values": {"filled_shells": {"Sc 3d": {"electrons_per_atom": 2.0, "centre_eV": -1.2, "lower_mark_eV": -3.2, "upper_mark_eV": -0.1}, "Rh 4d": {"electrons_per_atom": 8.5, "centre_eV": -2.84, "lower_mark_eV": -3.8, "upper_mark_eV": -1.7}}, "states_at_the_fermi_level_per_eV_per_atom": 0.83, "mean_states_per_eV_per_atom_in_ranges_from_the_fermi_level": {"−1.5 to 0 eV": 0.73, "−0.3 to 0 eV": 0.99, "0 to 0.3 eV": 0.68, "0 to 1.5 eV": 0.99}, "shares_at_the_fermi_level_percent": {"Sc 3d": 69, "Rh 4d": 7, "the rest": 25}, "states_at_the_fermi_level_per_eV_per_atom_of_its_element": {"Sc 3d": 1.14, "Rh 4d": 0.56}}, "structure": {"cell": {"a": 3.356, "c": 19.425}, "sites": [["Sc", "1a", 0, 0, 0], ["Sc", "2g", 0, 0, 0.21], ["Sc", "2g", 0, 0, 0.4223], ["Mg", "2h", 0.5, 0.5, 0.1049], ["Mg", "2h", 0.5, 0.5, 0.3141], ["Rh", "1d", 0.5, 0.5, 0.5]], "relaxed_in": "r²SCAN", "starting_structure": "a calculated one from the Alexandria database"}, "ground_state": {"method": "r²SCAN", "program": "our DFT code", "energy_above_hull_meV_per_atom": 17, "magnetic_order": "ferrimagnetic", "kind_of_order_is_decided_in_this_method": false}, "notes_on_the_results": {"notes": ["Within 1.5 eV of the Fermi level the density of states, per eV and atom and averaged over about 0.1 eV, is highest (1.37) at +1.10 eV. Within 1.5 eV of the Fermi level it is lowest (0.43) at −1.40 eV.", "The remaining notes are on the crystal's structure and ground state.", "The magnetic order is undecided, since the lowest states are too close to rank with confidence. DFT often gives a metal weak moments that the real one lacks, so this one's may not be real."]}, "run_times": {"this_property": ["Our DFT code, r²SCAN single point with density of states, 2 runs (10 atoms, 1,600-point k-mesh for the density of states, spin-polarised): 41 s (363 k-points) and 57 s (768 k-points) on 16 vCPUs (AMD EPYC)."]}}